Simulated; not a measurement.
{"material": "amorphous Sb₂₄Ga₈Te₆₈", "family": "chalcogenide glasses", "design": {"Ge": 0, "As": 0, "Sb": 24, "Si": 0, "Ga": 8, "chalcogens": {"Te": 100}}, "nominal_atomic_percent": {"Sb": 24, "Ga": 8, "Te": 68.0}, "method": "One small cell of this glass, which a learned potential quenched from the melt. r²SCAN-D3 in the DFT code relaxed the atoms without spin, in a cell whose volume the potential had set, and HSE06 was run on the result. A gap lies between a cell's highest filled and lowest empty levels at Γ. The gap without tail states leaves about four orbitals per hundred atoms out of each band. The formation energy is from the elements' crystals, with no correction. The quench is many orders of magnitude faster than any real melt's, and the glass has no hydrogen or pores, so a deposited film may be denser or lighter. This composition may crystallise or unmix when it is really melted. In tests r²SCAN-D3 lowered the potential's resting cells by 20 to 75 meV/atom, so the potential's structures are approximate. No glass with Sb and without Ge was compared with measurements. In such selenides this potential has given Sb four Se at 2.72 Å, where measured Ge–Ga–Sb–Se glasses have three at 2.58 Å, so this network may be its artefact.", "check_against_measurements": "None of these values has been checked against measurements.", "atoms_in_the_cell": {"Ga": 6, "Sb": 20, "Te": 56}, "shows_crystalline_order": false, "formation_energy_ev_per_atom": -0.043, "r2scan_gap_ev": 0.632, "r2scan_gap_without_tail_states_ev": 1.033, "hse06_gap_ev": 0.902, "hse06_gap_without_tail_states_ev": 1.328, "relaxation": {"converged": true, "steps": 25, "energy_change_ev": -2.718, "largest_force_left_ev_per_angstrom": 0.037}, "structure_from_the_learned_potential": {"cubic_cell_side_angstrom": 14.147, "positions_angstrom": {"Ga": [[7.311, 4.556, 12.054], [13.194, 7.198, 4.779], [11.051, 4.196, 10.908], [1.956, 14.017, 1.807], [6.264, 12.755, 7.957], [3.27, 11.376, 0.023]], "Sb": [[13.22, 1.516, 12.354], [5.594, 7.765, 13.788], [1.992, 4.592, 4.616], [10.232, 12.464, 0.393], [7.621, 5.448, 8.266], [13.107, 0.761, 5.947], [2.138, 8.511, 9.717], [9.31, 7.655, 11.605], [13.368, 4.273, 0.891], [10.612, 3.713, 5.068], [11.779, 0.922, 2.246], [0.761, 3.734, 9.224], [8.448, 0.111, 11.304], [1.754, 12.276, 7.72], [11.471, 11.23, 10.613], [4.777, 2.48, 6.807], [4.757, 2.093, 11.32], [5.53, 5.632, 2.493], [6.538, 0.578, 0.86], [0.837, 10.102, 2.397]], "Te": [[12.326, 8.751, 11.844], [7.82, 9.383, 3.299], [3.282, 11.722, 2.653], [5.734, 13.577, 12.052], [11.474, 9.866, 1.063], [10.046, 9.679, 8.525], [4.952, 8.464, 2.787], [4.721, 5.409, 5.205], [7.316, 2.736, 10.12], [5.965, 12.144, 5.407], [13.535, 7.879, 9.364], [3.15, 4.787, 10.878], [2.44, 13.74, 13.407], [0.685, 6.199, 6.574], [9.259, 3.672, 2.238], [5.217, 8.961, 7.305], [2.254, 7.561, 12.467], [4.809, 0.368, 4.563], [13.85, 13.218, 2.897], [10.504, 0.403, 4.709], [7.63, 7.777, 6.502], [10.684, 10.072, 3.752], [8.007, 3.403, 6.313], [4.332, 0.294, 8.664], [2.009, 9.767, 6.404], [13.528, 4.782, 11.6], [9.659, 11.605, 6.61], [13.361, 3.09, 3.483], [13.393, 6.908, 2.072], [10.735, 6.582, 5.401], [5.423, 10.465, 13.075], [11.149, 1.587, 10.439], [1.117, 9.952, 13.565], [12.224, 2.985, 7.475], [9.021, 11.368, 12.098], [9.04, 1.294, 13.894], [8.347, 8.387, 0.113], [6.082, 10.544, 9.376], [7.687, 12.275, 1.922], [1.942, 2.356, 6.414], [4.324, 5.137, 8.363], [9.718, 5.079, 13.032], [10.414, 5.879, 8.973], [13.507, 9.857, 5.211], [13.097, 12.729, 7.784], [12.929, 12.855, 12.972], [1.056, 1.172, 10.372], [2.114, 7.504, 2.532], [5.601, 3.539, 13.748], [3.031, 2.266, 2.356], [7.113, 1.957, 3.357], [1.939, 3.854, 0.296], [6.458, 6.901, 11.03], [8.679, 13.797, 8.147], [8.24, 6.19, 3.06], [1.802, 11.238, 10.332]]}}, "structure_relaxed_by_dft": {"cubic_cell_side_angstrom": 14.147, "positions_angstrom": {"Ga": [[7.102, 4.492, 12.032], [13.056, 7.151, 4.572], [10.911, 4.377, 10.58], [2.118, 13.713, 1.728], [5.749, 12.653, 8.064], [3.36, 11.27, 13.865]], "Sb": [[12.859, 1.646, 12.282], [5.793, 7.748, 14.0], [1.932, 4.454, 4.732], [10.465, 12.595, 0.455], [7.77, 5.944, 7.888], [13.296, 0.653, 5.927], [2.055, 8.562, 9.745], [9.187, 7.599, 11.765], [13.314, 4.303, 0.977], [10.632, 4.015, 5.085], [12.137, 0.74, 2.278], [0.78, 4.069, 9.613], [8.573, 0.255, 11.322], [2.0, 12.023, 7.592], [11.747, 11.155, 10.654], [4.716, 2.833, 7.25], [4.69, 1.748, 11.386], [5.484, 4.163, 2.859], [6.558, 0.632, 0.877], [1.478, 9.77, 2.626]], "Te": [[12.469, 8.58, 11.703], [7.96, 10.219, 3.557], [3.701, 11.571, 2.358], [6.008, 13.489, 12.157], [11.577, 10.07, 1.283], [9.765, 9.88, 8.929], [5.409, 8.192, 2.745], [4.634, 5.294, 5.447], [7.09, 2.692, 10.086], [5.335, 12.179, 5.527], [13.45, 8.099, 9.151], [3.069, 4.897, 11.149], [2.635, 13.716, 13.274], [0.211, 5.877, 6.413], [9.557, 3.739, 2.443], [5.45, 9.073, 6.606], [2.156, 7.619, 12.461], [4.808, 0.701, 4.783], [14.055, 12.984, 3.016], [10.69, 0.467, 4.722], [8.114, 8.263, 6.131], [10.668, 10.689, 3.818], [8.156, 3.548, 6.486], [3.915, 0.256, 8.875], [1.798, 9.581, 5.933], [13.212, 5.001, 11.713], [9.827, 12.002, 7.214], [13.383, 3.046, 3.482], [13.618, 6.958, 1.947], [10.492, 6.822, 4.545], [5.402, 10.241, 12.722], [11.014, 1.744, 9.898], [1.09, 9.97, 13.734], [12.459, 2.784, 7.718], [9.351, 11.503, 12.167], [9.104, 1.404, 13.945], [8.516, 8.394, 0.256], [5.466, 10.254, 9.12], [7.48, 12.003, 1.385], [1.993, 2.371, 6.675], [4.121, 5.416, 8.586], [9.611, 4.919, 12.82], [10.5, 6.103, 8.676], [13.191, 9.635, 5.426], [13.418, 12.731, 7.814], [13.026, 13.085, 13.056], [0.914, 1.418, 10.606], [2.767, 7.263, 2.403], [5.555, 3.447, 13.84], [2.856, 1.993, 2.442], [7.198, 1.896, 3.525], [1.819, 3.486, 0.292], [6.504, 6.831, 10.998], [8.07, 13.894, 8.193], [7.675, 5.83, 2.635], [1.545, 11.237, 10.357]]}}, "run_times": ["a learned potential's quench at 0.5 K/ps in LAMMPS, 4 melts to a run, 4 runs (400 atoms): 4,505 to 4,630 s each on 4 vCPUs (AMD EPYC).", "a learned potential's quench of 6 small cells in LAMMPS (81 atoms): 193 s on 4 vCPUs (AMD EPYC).", "r²SCAN-D3 relaxation, 6 runs (81 to 82 atoms): 208 to 660 s each on 16 vCPUs (AMD EPYC).", "r²SCAN-D3 single point, 6 runs (81 to 82 atoms): 9 to 23 s each on 16 vCPUs (AMD EPYC, Intel Xeon).", "HSE06 single point, 6 runs (81 to 82 atoms): 34 to 90 s each on 16 vCPUs (AMD EPYC, Intel Xeon)."]}